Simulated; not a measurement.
{"formula": "Gd2AuGe", "space_group": "Amm2", "property": "electric field gradients and quadrupole couplings", "method": {"name": "r²SCAN", "program": "dft", "known_error": "These runs use the DFT code's usual PAW data, as the ground state did."}, "notes": ["The gradients are for atoms at rest. Vzz is the tensor's principal value of largest size. A coupling is the size of eQVzz/h, for the isotope's tabulated quadrupole moment Q (Stone, IAEA, INDC(NDS)-0833, 2021). A site's number counts its element's sites in the structure's order.", "Spin–orbit coupling is left out, which can move the gradients at and beside Gd and Au. In our tests it moved some heavy elements' by next to nothing, and Bi's in Bi₂Se₃ by over half.", "The gradient at Gd1 and Gd2 is less sure than the known error says: in our tests on three metals, Gd's was 0.4 to 1.6 times the measured one.", "The gradients are those of the magnetic state, whose order, uneven filling of the orbitals or slight distortion can give a site a gradient or an asymmetry that the structure's symmetry forbids. Where it makes a site's atoms differ, the largest is given. An NQR line leaves out the hyperfine field of that order, which would split it.", "The remaining notes are on the crystal's structure and ground state.", "r²SCAN can choose the wrong magnetic order in a metal."], "caution": "Some of these results are doubtful; see the notes after them.", "structure": {"cell": {"a": 4.293, "b": 4.115, "c": 11.041}, "sites": [["Gd", "2a", 0, 0, 0], ["Gd", "2b", 0.5, 0, 0.2774], ["Au", "2a", 0, 0, 0.7216], ["Ge", "2b", 0.5, 0, 0.5547]], "relaxed_in": "r²SCAN", "starting_structure": "a calculated one from the Open Quantum Materials Database"}, "values": {"sites": {"Gd1": {"Vzz_1e21_V_per_m2": 1.87, "asymmetry": 0.73, "isotope": "155Gd", "quadrupole_coupling_size_MHz": 57.5, "highest_NQR_line_MHz": 31.2}, "Gd2": {"Vzz_1e21_V_per_m2": 1.63, "asymmetry": 0.33, "isotope": "155Gd", "quadrupole_coupling_size_MHz": 50.2, "highest_NQR_line_MHz": 25.5}, "Au": {"Vzz_1e21_V_per_m2": 20.4, "asymmetry": 0.66, "Vzz_axis": "along b", "isotope": "197Au", "quadrupole_coupling_size_MHz": 270, "highest_NQR_line_MHz": 144}, "Ge": {"Vzz_1e21_V_per_m2": -5.49, "asymmetry": 0.26, "isotope": "73Ge", "quadrupole_coupling_size_MHz": 26.0, "highest_NQR_line_MHz": 4.31}}}, "ground_state": {"method": "r²SCAN", "program": "dft", "energy_above_hull_meV_per_atom": 1, "magnetic_order": "ferromagnetic"}, "notes_on_the_results": {"notes": ["By Löwdin's projections in the DFT code, Au's d orbitals hold 9.53 electrons, and dxy + dx²−y² − (dxz + dyz)/2 − dz² is −0.01, with z along the axis of Vzz. These counts move charge from anions to cations, so they compare only between sites with like neighbours, and to about 0.03 electron. A positive imbalance makes Vzz more positive, but uneven p orbitals, which aren't counted, often outweigh it.", "The gradient at Au is less sure than the known error says. Those of linear gold(I) were 11 to 38% too small, and those of square-planar gold(III) up to 1.9 mm/s off, most of all where the measured one is near zero.", "At Gd1, Gd2 and Ge, a coarser mesh of k-points may change the gradient by up to a quarter, or by 0.04 × 10²¹ V/m² where it is small."]}, "run_times": {"this_property": ["r²SCAN single point with electric field gradients (4 atoms, 10,200 k-points, spin-polarised): 4.8 min on 16 vCPUs (Intel Xeon).", "r²SCAN single point with electric field gradients on a coarser k-mesh as a check (4 atoms, 4,200 k-points, spin-polarised): 2.4 min on 16 vCPUs (Intel Xeon).", "r²SCAN single point (4 atoms, 2,304 k-points, spin-polarised): 3.1 min on 16 vCPUs (Intel Xeon).", "Together these used 2.8 vCPU-hours."]}}